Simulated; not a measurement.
{"formula": "C10H6N2O4", "space_group": "P-1", "property": "point defect", "of": {"defect": "N vacancy", "site": ["N", "2i", 0.4203, 0.0322, 0.1943]}, "method": {"name": "r²SCAN+rVV10 supercell at one k-point, searched from several starting structures in PBEsol, corrected for its size, and set against HSE06's band edges", "program": "VASP 6.6.1, with our DFT code for the band edges and the permittivity, and pydefect 0.10.1 for the correction", "known_error": "Seven anion vacancies' levels were 0.6 eV from measured ones on average; formation energies were 0.5 eV off for Schottky and Frenkel pairs, nearly all in halides, and a like calculation of neutral oxygen vacancies was 0.8 eV off."}, "notes": ["Charges from +3 to −1 were calculated, in a supercell of 88 atoms whose images lie 9.2 Å apart. There, at one mean-value k-point, away from Γ, VASP relaxed 15 defect structures with PBEsol, and then, with r²SCAN+rVV10, the best at each charge that the defect held. A relaxation stops, often at its first step in the second functional, once it is predicted to gain under 4 meV more in the first or 8 meV in the second, and that gain is counted. One that runs out of steps may have up to 50 meV left. The size correction (after Kumagai and Oba) uses a static permittivity of 2.7 to 4.7 by axis. Of two sites it is on the one that is lowest at a charge of +1, by 0.09 eV in PBEsol. Its other charges were started only there, and on another site its levels may differ.", "The remaining notes are on the crystal's structure and ground state.", "In a crystal of molecules, the gap in r²SCAN+rVV10 was typically 35 to 45% narrower than by G₀W₀ in our tests."], "caution": "Some of these results are doubtful; see the notes after them.", "values": {"host_band_gap_eV": 2.84, "stable_charges": [1, 0, -1], "transition_levels": [{"charges": "+1/0", "above_valence_band_eV": 0.11, "below_conduction_band_eV": 2.73}, {"charges": "0/-1", "above_valence_band_eV": 2.35, "below_conduction_band_eV": 0.48}], "formation_energy_with_fermi_level_at_valence_band_top_eV": {"+1": 1.0, "0": 1.11, "-1": 3.47}, "formation_energy_with_fermi_level_in_mid_gap_eV": 1.11, "growth_for_these_energies": {"chemical_potentials_from_elements_at_0_K_eV": {"N": -0.11}, "in_equilibrium_with": ["the phases into which the crystal would decompose, in its place", "elemental C", "solid C₃H₃O₃N₃ from the Materials Project", "solid NH₄HCO₃ from the Materials Project", "solid CO₂ from the Materials Project"]}, "unpaired_electrons": {"+1": 0, "0": 1, "-1": 0}, "capture_of_a_carrier": {"charge_before": -1, "captures": "hole", "zero_phonon_line_eV": 2.35, "relaxation_energy_eV": 0.39, "mean_phonon_energy_meV": 98, "huang_rhys_factor": null, "classical_barrier_to_nonradiative_capture_eV": 2.46, "emission_peak_if_radiative_eV": 1.96, "emission_width_at_300_K_eV": 0.47}}, "structure": {"cell": {"a": 7.494, "b": 7.036, "c": 9.085, "alpha": 111.64, "beta": 104.01, "gamma": 91.12}, "sites": [["C", "2i", 0.0243, 0.192, 0.2433], ["C", "2i", 0.0602, 0.3358, 0.177], ["C", "2i", 0.0997, 0.2274, 0.4065], ["C", "2i", 0.1722, 0.5161, 0.2766], ["C", "2i", 0.2165, 0.4107, 0.5133], ["C", "2i", 0.2526, 0.5579, 0.4452], ["C", "2i", 0.3006, 0.468, 0.6851], ["C", "2i", 0.3696, 0.7424, 0.5438], ["C", "2i", 0.417, 0.6471, 0.7798], ["C", "2i", 0.4511, 0.7816, 0.7063], ["H", "2i", 0.0009, 0.6967, 0.952], ["H", "2i", 0.0692, 0.1127, 0.4519], ["H", "2i", 0.0653, 0.95, 0.8345], ["H", "2i", 0.2041, 0.6288, 0.2285], ["H", "2i", 0.3965, 0.8512, 0.4907], ["H", "2i", 0.4818, 0.6819, 0.908], ["O", "2i", 0.2071, 0.159, 0.6979], ["O", "2i", 0.293, 0.4278, 0.9242], ["O", "2i", 0.3349, 0.0112, 0.0551], ["O", "2i", 0.4021, 0.9061, 0.2556], ["N", "2i", 0.2648, 0.3424, 0.7747], ["N", "2i", 0.4203, 0.0322, 0.1943]], "relaxed_in": "r²SCAN+rVV10", "starting_structure": "a measured one from the Crystallography Open Database"}, "ground_state": {"method": "r²SCAN+rVV10", "program": "our DFT code", "energy_above_hull_meV_per_atom": 511, "magnetic_order": "none"}, "notes_on_the_results": {"notes": ["Aligned by the mean electrostatic potential, HSE06's valence-band top lies 0.27 eV below r²SCAN+rVV10's, and its conduction-band bottom 0.41 eV above r²SCAN+rVV10's, whose gap is 2.16 eV with the supercell's settings. Unless it is said below, a deep level stays put while those edges move, so its depth changes by that edge's shift.", "At a charge of +1, one O atom nearby moves 1.4 Å, and then has 1 O at 1.46 Å and 1 C at 1.49 Å, while one other O atom moves 1.3 Å, and 4 atoms have between them formed 2 C–O bonds of 1.38 to 1.49 Å and 1 O–O bond of 1.46 Å. At a charge of 0, with one unpaired electron and 64% of the atoms' spin on two O, one O atom nearby moves 1.2 Å, into the empty site, and then has 1 O at 1.34 Å and 1 C at 1.39 Å. At a charge of −1, one O atom nearby moves 1.3 Å, into the empty site, and then has 1 C at 1.34 Å and 1 O at 1.44 Å.", "By these energies the crystal can't form from H₂, N₂ and O₂ at 1000 K and 1 bar (−0.71 eV for H, −1.03 eV for N and −1.10 eV for O), so, of the growths that its competing phases allow, the one that needs the least of those gases is taken, whether or not it is the best. These energies put the crystal 511 meV per atom above its competing phases of other formulas, so it is taken as level with them, which narrows the chemical potentials' range or fixes them.", "At a charge of −1 the defect can capture a hole from the valence-band top, which frees 2.35 eV. The atoms then move, by 2.6 amu^½ Å in mass-weighted distance, and give 0.39 eV to phonons, so the emission peaks at 1.96 eV. Of that relaxation, 0.09 eV is the correction for the cell's size, mostly for the ions' polarisation beyond it. The motion and its forces are only those within the cell. By the forces that set off that motion, the phonons' mean energy is 98 meV, and so the Huang–Rhys factor is 4.0. That makes the band 0.46 eV wide at half its height in the cold, and 0.47 eV at 300 K. The two states' parabolas cross 2.5 eV up, which is the classical barrier to capture without light. Any error in HSE06's gap passes into these energies. Stiff modes rule the phonons' mean energy, and far softer ones the atoms' motion, so that Huang–Rhys factor can't be trusted. In our tests in GaN, this method's emission peaks were 0.15 to 0.9 eV too low.", "No growth is in equilibrium with so unstable a crystal. Its own atoms' chemical potentials are on average 0.51 eV higher than those that are used, and one element's may be many times that, which would shift the formation energies, but not the levels.", "The level (+1/0) lies inside r²SCAN's own valence band, and would leave the gap if it moved with that edge to HSE06's. The level (+1/0) lies so near the valence-band top that the charge +1 may not be stable. Only the nearest neighbours are listed, so longer bonds may be left out. HSE06 often makes so wide a gap too narrow, by a few tenths of an eV or, in the widest, by over 2 eV, so levels may lie further from one edge or both than is given, and one just inside the true gap may be missed. The edges' error also passes into the formation energies of charged states, and of those with a shallow or localised carrier.", "The remaining notes are on the crystal's structure and ground state.", "The crystal's relaxation moved far from the starting structure.", "Its volume ends 10% smaller and its cell's b ends 9% shorter than in the measured structure from which it began. The calculation leaves out thermal and zero-point expansion."]}, "run_times": {"this_property": ["Our DFT code, r²SCAN single point, 2 runs (44 atoms): 10 s (96 k-points) and 11 s (36 k-points) on 16 vCPUs (AMD EPYC).", "Our DFT code, r²SCAN single point with band energies, 3 runs (44 atoms): from 11 s (48 k-points, bands at 4 k-points) to 17 s (36 k-points, bands at 69 k-points) on 16 vCPUs, summing to 40 s.", "Our DFT code, HSE06 single point with band energies (44 atoms, 36 k-points, bands at 3 k-points): 4.1 min on 32 vCPUs (Intel Xeon).", "Our DFT code, r²SCAN DFPT Γ-point phonons, permittivity and Born charges with their ground state (44 atoms, 36 k-points, further k-points of its own for the field's response): 2.9 min on 16 vCPUs (Intel Xeon).", "pydefect, finite-size charge corrections, 16 runs: 2 to 4 s each on 4 vCPUs (Intel Xeon), summing to 43 s.", "Its runs, timed or not, include those on the perfect crystal, and any on an element, but not those behind its hull of competing phases."]}}